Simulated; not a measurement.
{"formula": "Bi2GeO5", "space_group": "Cmc2_1", "property": "point defect", "of": {"defect": "O vacancy", "site": ["O", "8b", 0.2481, 0.0146, 0.7236]}, "method": {"name": "HSE06 supercell at one k-point, with the atoms relaxed from where r²SCAN left them after a search in PBEsol, and corrected for its size, with r²SCAN's changes of energy in a larger supercell of 144 atoms", "program": "VASP 6.6.1, with our DFT code for the band gap and the permittivities, and pydefect 0.10.1 for the correction", "known_error": "Seven anion vacancies' levels were 0.5 eV from measured ones on average; those tests had no larger supercell and no relaxation in the hybrid."}, "notes": ["An element's sites are numbered in the order in which the structure lists them.", "In such a compound of Bi, HSE06's gap may be too wide as well as too narrow, and the levels' depths err with it.", "The remaining notes are on the crystal's structure and ground state.", "With spin–orbit coupling a gap in r²SCAN is usually too narrow, so it needn't be nearer the real one than the gap without."], "caution": "Some of these results are doubtful; see the notes after them.", "values": {"host_band_gap_eV": 3.79, "stable_charges": [2, 0], "further_charges_may_be_stable": true, "transition_levels": [{"charges": "+2/0", "above_valence_band_eV": 2.63, "below_conduction_band_eV": 1.16}]}, "structure": {"cell": {"a": 15.722, "b": 5.519, "c": 5.401}, "sites": [["Bi", "8b", 0.1684, 0.2193, 0], ["Ge", "4a", 0, 0.3138, 0.4578], ["O", "4a", 0, 0.4163, 0.7719], ["O", "8b", 0.0959, 0.1682, 0.4065], ["O", "8b", 0.2481, 0.0146, 0.7236]], "relaxed_in": "r²SCAN", "starting_structure": "a calculated one from the Materials Project"}, "ground_state": {"method": "r²SCAN", "program": "our DFT code", "energy_above_hull_meV_per_atom": 9, "magnetic_order": "none"}, "notes_on_the_results": {"notes": ["Charges from +2 to 0 were calculated, in a supercell of 64 atoms whose images lie 9.9 Å apart. There, at one mean-value k-point, away from Γ, VASP relaxed 20 defect structures with PBEsol, and then, with r²SCAN, the best at each charge that the defect held. A relaxation stops, often at its first step in the second functional, once it is predicted to gain under 4 meV more in the first or 8 meV in the second, and that gain is counted. One that runs out of steps may have up to 50 meV left. The size correction (after Kumagai and Oba) uses a static permittivity of 21 to 41 by axis. Each of three sites of O had its own search through the charges. The numbers here are for the site O3, on which the defect costs least in r²SCAN, to within 0.1 eV, in mid-gap.", "VASP then relaxed the perfect cell and three of the defect's structures in HSE06, on the same lattice. The perfect cell's atoms moved by up to 0.02 Å, which gained 0.08 eV, and the defect's structures were given the same moves beforehand. The valence-band top is the perfect cell's highest level, moved by r²SCAN's step from its k-point to the true top. The gap of 3.79 eV is HSE06's by our DFT code on r²SCAN's structure, plus the 0.03 eV by which relaxing widened it at the cell's k-point. These values leave out spin–orbit coupling, which narrows the ground state's gap by 0.27 eV.", "With r²SCAN, VASP also relaxed the states that are stable or nearly so in a larger supercell, of 144 atoms whose images lie 12.6 Å apart, and corrected them likewise. That changed their energies by +0.02 eV at +2, +0.10 eV at +1 and +0.13 eV at 0. HSE06 wasn't run in that cell, and its energies at those charges are given the same changes.", "As the Fermi level rises through the gap, the defect's charge seems to go from +2 to 0. (+2/0) lies 2.63 eV above the valence-band top and 1.16 eV below the conduction-band bottom. It takes more than one electron at once (negative U), and there the charge +1 lies 0.22 eV higher. No negative state was found to be stable in the gap.", "Counting from the valence-band top, the study from r²SCAN's energies, in HSE06's gap of 3.76 eV on r²SCAN's structure, has (+2/0) at 2.61 eV.", "At a charge of +2, its 4 nearest Bi (at first 2.15 to 2.59 Å away) move about 0.25 Å outwards. At a charge of 0, its 4 nearest Bi (at first 2.15 to 2.59 Å away) move by up to 0.1 Å outwards and 0.3 Å inwards.", "The defect's own relaxation in HSE06 gained 0.04 eV at +2, 0.04 eV at +1 and 0.03 eV at 0.", "The following capture's numbers are only for information, and aren't settled, since one of its two states isn't counted as stable. At a charge of 0 the defect can capture a hole from the valence-band top, which frees 2.41 eV. The atoms then move, by 5.4 amu^½ Å in mass-weighted distance, and give 0.92 eV to phonons, so the emission peaks at 1.49 eV. Of that relaxation, 0.33 eV is the correction for the cell's size, mostly for the ions' polarisation beyond it. The motion and its forces are only those within the cell. By the forces that set off that motion, the phonons' mean energy is 38 meV, and so the Huang–Rhys factor is 24. That makes the band 0.44 eV wide at half its height in the cold, and 0.56 eV at 300 K. The two states' parabolas cross 0.60 eV up, which is the classical barrier to capture without light. Any error in HSE06's gap passes into these energies. This capture is at the level (+1/0), 2.41 eV above the valence-band top and 1.38 eV below the conduction-band bottom. That isn't among the levels above, since the state at a charge of +1 misses being stable by 0.22 eV where it comes nearest. In that state, with one unpaired electron and 58% of the atoms' spin on one Bi, its 4 nearest Bi (at first 2.15 to 2.59 Å away) move by up to 0.2 Å outwards and 0.1 Å inwards.", "No run was made at a negative charge, since the search stops where PBEsol shows no level of the defect's own for more electrons, so such a state isn't ruled out.", "The levels on the other sites are only for information, and are from r²SCAN's energies in the first supercell, counted from HSE06's valence-band top. On O1 it costs 1.33 eV more in mid-gap, and has (+2/0) at 1.71 eV. On O2 it costs 0.59 eV more in mid-gap, and has (+2/0) at 1.27 eV. Another site is within 0.1 eV of the cheapest somewhere in the gap, and its donor level may differ from the reported site's by over 0.25 eV, so the real crystal may have both sites' levels.", "The study in r²SCAN has these doubts, which the hybrid hasn't tested. A separate search, for the crystal's neutral vacancies, which our DFT code relaxed from a learned potential's guesses, found this defect lower without the larger supercell, with a formation energy at the valence-band top of 0.95 eV at a charge of 0, though perhaps on another site. So a stable charge or a level may be missing or wrong here.", "The remaining notes are on the crystal's structure and ground state.", "Learned potentials relaxed some other structures of this formula and put them higher, and DFT didn't calculate them, so one may still be lower.", "Without spin–orbit coupling, a wide gap in r²SCAN of an oxide of Bi is typically within about 10% of the measured edge of absorption."]}, "run_times": {"this_property": ["Our DFT code, r²SCAN single point (16 atoms, 36 k-points): 23 s on 4 vCPUs (Intel Xeon).", "Our DFT code, HSE06 single point with band energies (16 atoms, 24 k-points, bands at 2 k-points): 41 s on 16 vCPUs (AMD EPYC).", "Our DFT code, r²SCAN single point with band energies (16 atoms, 100 k-points, bands at 4 k-points): 21 s on 4 vCPUs (AMD EPYC).", "Our DFT code, r²SCAN DFPT Γ-point phonons, permittivity and Born charges with their ground state (16 atoms, 36 k-points, further k-points of its own for the field's response): 37 s on 16 vCPUs (AMD EPYC).", "Our DFT code, r²SCAN DFPT Γ-point phonons with their ground state (16 atoms, 200 k-points): 93 s on 16 vCPUs (AMD EPYC).", "pydefect, finite-size charge corrections, 24 runs: 2 to 3 s each on 4 vCPUs (AMD EPYC), summing to 54 s.", "Its runs, timed or not, include those on the perfect crystal, and the semilocal search for the defect's structures."]}}